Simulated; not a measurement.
{"formula": "Rb2MnZrSe4", "space_group": "Fddd", "property": "Bader charges", "method": {"name": "r²SCAN+rVV10, with Bader's analysis of the density", "program": "our DFT code", "known_error": "In our tests on over 100 crystals, our DFT code's and VASP's mean charges of an element differed by 0.01 e in the median, and by about 0.3 e at most, in perchlorates, where our DFT code's match a calculation with all the electrons."}, "notes": ["A Bader charge is not an oxidation state: in a salt it's usually smaller, and in an alloy it also counts how the atoms share the space.", "Our own script averages the atoms' charges, and gives any maximum of the density on a bond between two like atoms of a non-metal or metalloid to those atoms.", "The remaining notes are on the crystal's structure and ground state.", "Without a U, the gap in r²SCAN+rVV10 of a compound with moments on an open d shell can be several times too narrow.", "r²SCAN+rVV10 can choose the wrong magnetic order, or give one to a crystal that really has none."], "structure": {"origin_choice": 2, "cell": {"a": 6.235, "b": 13.917, "c": 24.559}, "sites": [["Rb", "16g", 0.125, 0.125, 0.4458], ["Mn", "8a", 0.125, 0.125, 0.125], ["Zr", "8b", 0.125, 0.125, 0.625], ["Se", "32h", 0.1267, 0.2715, 0.3189]], "relaxed_in": "r²SCAN+rVV10", "starting_structure": "a calculated one from the Alexandria database"}, "values": {"mean_charges_e": {"Rb": 0.83, "Mn": 1.04, "Zr": 1.85, "Se": -1.14}, "mean_basin_volumes_Å3": {"Rb": 31.0, "Mn": 15.3, "Zr": 15.7, "Se": 43.4}}, "ground_state": {"method": "r²SCAN+rVV10", "program": "our DFT code", "energy_above_hull_meV_per_atom": 78, "magnetic_order": "antiferromagnetic"}, "run_times": {"this_property": ["Our DFT code, r²SCAN+rVV10 single point with Bader charges (32 atoms, 40 k-points, spin-polarised): 1.9 min on 16 vCPUs (Intel Xeon)."]}}